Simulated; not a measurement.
{"formula": "Ba8RhAu2Sb", "space_group": "P2/m", "property": "orbital make-up of the electronic states", "method": {"name": "r²SCAN, with Löwdin's projections of the states", "program": "our DFT code", "known_error": "In our tests on 61 crystals, our DFT code and VASP agreed within 0.05 eV on a centre and 1 point on a share nine times in ten, but another choice of orbitals often changes a share by 10 to 60% of itself, and typically moves a centre by 0.1 eV, or by 0.3 for an early metal's d and 0.7 for a metal's p."}, "notes": ["Our DFT code projects the states on free atoms' orbitals, made orthogonal by Löwdin's method, and our own script averages over energy, so counts and shares are approximate.", "A shell's centre is the mean energy of the middle 80% of its filled states, over all its element's atoms, and its marks are the means around their 10% and 90% points. Its count includes its share of the bonds, so a formally empty shell has one too.", "Energies are from the Fermi level, and states are counted down to −12 eV, or −17 for Ba 5p, Sb 5s and Sb 5p. A shell may have gaps between its marks, so its centre is a mean and needn't be a level. Weight in a distant band can pull a mark far out, and the centre too.", "Densities of states are of both spins, and are converged to about 5%, except beside narrow peaks and in dips. Those at the Fermi level are averaged over about 0.1 eV, so beside a steep edge they take in its tail.", "The rest of the states lies in shells that aren't named, such as most elements' outer s, or in no orbital, as between the atoms. Most metals' empty p shells aren't projected on, so their neighbours' counts and shares take in part of that weight.", "The empty d shell of Ba is projected on for the shares, and not for the counts.", "The d shell of Ba is wide enough to take in part of the neighbours' states, so its weight at the Fermi level can be too high.", "These states are calculated without spin–orbit coupling, which would split Au 5d, Ba 5p and Sb 5p."], "structure": {"cell": {"a": 7.698, "b": 9.747, "c": 7.843, "beta": 90.17}, "sites": [["Ba", "2m", 0.2669, 0, 0.693], ["Ba", "2n", 0.2753, 0.5, 0.6649], ["Ba", "4o", 0.2124, 0.2238, 0.176], ["Rh", "1a", 0, 0, 0], ["Au", "2l", 0.5, 0.2453, 0.5], ["Sb", "1b", 0, 0.5, 0]], "relaxed_in": "r²SCAN", "starting_structure": "a calculated one from the Alexandria database"}, "values": {"filled_shells": {"Ba 5p": {"electrons_per_atom": 6.0, "centre_eV": -14.38, "lower_mark_eV": -14.7, "upper_mark_eV": -14.1}, "Rh 4d": {"electrons_per_atom": 9.1, "centre_eV": -1.8, "lower_mark_eV": -2.0, "upper_mark_eV": -1.6}, "Au 5d": {"electrons_per_atom": 9.9, "centre_eV": -4.7, "lower_mark_eV": -4.8, "upper_mark_eV": -4.6}, "Sb 5s": {"electrons_per_atom": 1.9, "centre_eV": -8.65, "lower_mark_eV": -9.1, "upper_mark_eV": -7.4}, "Sb 5p": {"electrons_per_atom": 5.0, "centre_eV": -1.89, "lower_mark_eV": -2.2, "upper_mark_eV": -1.0}}, "states_at_the_fermi_level_per_eV_per_atom": 0.6, "mean_states_per_eV_per_atom_in_ranges_from_the_fermi_level": {"−1.5 to 0 eV": 0.48, "−0.3 to 0 eV": 0.69, "0 to 0.3 eV": 0.71, "0 to 1.5 eV": 1.28}, "shares_at_the_fermi_level_percent": {"Ba 5d": 61, "Sb 5p": 5, "Rh 4d": 1, "the rest": 32}, "states_at_the_fermi_level_per_eV_per_atom_of_its_element": {"Ba 5d": 0.55, "Rh 4d": 0.089, "Au 5d": 0.012, "Sb 5s": 0.029, "Sb 5p": 0.35}}, "ground_state": {"method": "r²SCAN", "program": "our DFT code", "energy_above_hull_meV_per_atom": 70, "magnetic_order": "none"}, "notes_on_the_results": {"notes": ["Within 1.5 eV of the Fermi level the density of states, per eV and atom and averaged over about 0.1 eV, is highest (1.93) at +1.00 eV. Unaveraged, it is under 0.002, as in a gap or a very light band, from about −1.27 to −1.07 eV."]}, "run_times": {"this_property": ["Our DFT code, r²SCAN single point with density of states, 2 runs (12 atoms, 100 k-points, 567-point k-mesh for the density of states): 69 to 74 s each on 16 vCPUs (AMD EPYC).", "Of these, the runs added for the analysis of the shells (methods run: r²SCAN) used 18 vCPU-minutes.", "Of these, the runs added for the analysis of the Fermi level (methods run: r²SCAN) used 20 vCPU-minutes.", "A calculation may also rest on runs that weren't added for it."]}}